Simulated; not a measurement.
{"formula": "K3NaCd2F9", "space_group": "P-3m1", "property": "orbital make-up of the electronic states", "method": {"name": "r²SCAN, with Löwdin's projections of the states", "program": "our DFT code", "known_error": "In our tests on 61 crystals, our DFT code and VASP agreed within 0.05 eV on a centre and 1 point on a share nine times in ten, but another choice of orbitals often changes a share by 10 to 60% of itself, and typically moves a centre by 0.1 eV, or by 0.3 for an early metal's d and 0.7 for a metal's p."}, "notes": ["Our DFT code projects the states on free atoms' orbitals, made orthogonal by Löwdin's method, and our own script averages over energy, so counts and shares are approximate.", "A shell's centre is the mean energy of the middle 80% of its filled states, over all its element's atoms, and its marks are the means around their 10% and 90% points. Its count includes its share of the bonds, so a formally empty shell has one too.", "What a shell has below the lowest energy that is counted, as in the 2s bands of N, O and F, is left out, so its count can be short.", "In our tests against measurement (in arXiv:1505.05245 and arXiv:2007.11150), r²SCAN put the d states of Zn and Cd 1.6 to 3.2 eV too high.", "Energies are from the Fermi level, and states are counted down to −12 eV, or −17 for K 3p and Cd 4d. A shell may have gaps between its marks, so its centre is a mean and needn't be a level. Weight in a distant band can pull a mark far out, and the centre too.", "Densities of states are of both spins, and are converged to about 5%, except beside narrow peaks and in dips. Those at the Fermi level are averaged over about 0.1 eV, so beside a steep edge they take in its tail.", "The empty d shell of K isn't projected on, though those of Ca, Sr and Ba are. So the other atoms' figures take in part of that weight, and can read up to about a fifth higher than they would beside one of those three.", "The rest of the states lies in shells that aren't named, such as most elements' outer s, or in no orbital, as between the atoms. Most metals' empty p shells aren't projected on, so their neighbours' counts and shares take in part of that weight.", "The remaining notes are on the crystal's structure and ground state.", "Without a U, r²SCAN can turn an insulating oxide or halide with moments into a metal.", "r²SCAN can give a metal moments that are too large, or that the real one lacks, and can choose the wrong order."], "caution": "The crystal's structure or ground state is in some doubt; see the notes after the results.", "structure": {"cell": {"a": 6.089, "c": 7.518}, "sites": [["K", "1a", 0, 0, 0], ["K", "2d", "1/3", "2/3", 0.3594], ["Na", "1b", 0, 0, 0.5], ["Cd", "2d", "1/3", "2/3", 0.8318], ["F", "3e", 0.5, 0, 0], ["F", "6i", 0.1678, 0.8322, 0.6718]], "relaxed_in": "r²SCAN", "starting_structure": "a calculated one from the Alexandria database"}, "values": {"filled_shells": {"K 3p": {"electrons_per_atom": 6.0, "centre_eV": -10.77, "lower_mark_eV": -10.9, "upper_mark_eV": -10.7}, "Cd 4d": {"electrons_per_atom": 9.8, "centre_eV": -5.55, "lower_mark_eV": -6.4, "upper_mark_eV": -2.7}, "F 2p": {"electrons_per_atom": 5.7, "centre_eV": -1.82, "lower_mark_eV": -3.9, "upper_mark_eV": -0.9}}, "states_at_the_fermi_level_per_eV_per_atom": 0.2, "mean_states_per_eV_per_atom_in_ranges_from_the_fermi_level": {"−1.5 to 0 eV": 1.04, "−0.3 to 0 eV": 0.17, "0 to 0.3 eV": 0.22, "0 to 1.5 eV": 0.044}, "shares_at_the_fermi_level_percent": {"F 2p": 76, "Cd 4d": 23, "the rest": 1}, "states_at_the_fermi_level_per_eV_per_atom_of_its_element": {"Cd 4d": 0.33, "F 2p": 0.25}}, "ground_state": {"method": "r²SCAN", "program": "our DFT code", "energy_above_hull_meV_per_atom": 18, "magnetic_order": "ferromagnetic", "kind_of_order_is_decided_in_this_method": false}, "notes_on_the_results": {"notes": ["Within 1.5 eV of the Fermi level the density of states, per eV and atom and averaged over about 0.1 eV, is highest (2.54) at −1.35 eV. It stays above half of that from −1.73 to −0.98 eV, which reaches beyond those 1.5 eV. Within 1.5 eV of the Fermi level it is lowest (0.000) at the upper end of that range.", "The remaining notes are on the crystal's structure and ground state.", "The magnetic order is undecided, since a rougher run with opposed spins, which are slight within the atomic spheres, ended near or below parallel spins and wasn't followed up.", "The ground state's Fermi level lies about 0.2 eV below a gap of about 5.0 eV, with 1 hole between them for every 15 atoms."]}, "run_times": {"this_property": ["Our DFT code, r²SCAN single point with density of states (15 atoms, 245 k-points, 1,521-point k-mesh for the density of states, spin-polarised): 61 s on 16 vCPUs (Intel Xeon)."]}}